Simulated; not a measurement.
{"formula": "Rb2Ga2Sb2O7", "space_group": "P-3m1", "property": "relaxed structure and formation energy", "method": {"name": "r²SCAN", "program": "dft", "known_error": "On oxides and halides in our tests, it missed measured formation enthalpies by 0.07 eV per atom and volumes by 1% on average. Its competing phases and elements may have used any of our builds. Put on one zero, their energies agreed within 0.13 meV per atom in nine of ten, but about one magnetic run in fifty ended in another state."}, "notes": ["A learned potential took the relaxation's first steps, and DFT finished it. No distortion of lower symmetry was looked for, except any that an order of spins or orbitals brings, so the crystal may be unstable against one.", "The values with spin–orbit coupling rest on a further run, with no atom moved. All the others leave it out.", "The hull is built from a list of measured and predicted phases of these elements, in the same method. Most of those were relaxed by a learned potential and then loosely by DFT, which in a few left the potential's cell as it was.", "A label such as O1 counts that element's sites, in the structure's order.", "The formation energy is relative to bcc Rb, α-Ga, rhombohedral Sb and O₂ molecules.", "Our list of phases has no other structure of this formula, so none was compared.", "The gap in r²SCAN is typically 20 to 30% too narrow, by our tests."], "structure": {"cell": {"a": 5.776, "c": 8.576}, "sites": [["Rb", "2d", "1/3", "2/3", 0.4073], ["Ga", "2c", 0, 0, 0.2081], ["Sb", "2d", "1/3", "2/3", 0.8403], ["O", "1a", 0, 0, 0], ["O", "6i", 0.1718, 0.8282, 0.7121]], "relaxed_in": "r²SCAN", "before_relaxation": {"source": "a calculated one, made by putting other elements into a structure from the Materials Project or the Crystallography Open Database and relaxing it with the learned potential PET-OMat", "space_group": "P-3m1", "cell": {"a": 5.848, "c": 8.821}, "sites": [["Rb", "2d", "1/3", "2/3", 0.4091], ["Ga", "2c", 0, 0, 0.2049], ["Sb", "2d", "1/3", "2/3", 0.8399], ["O", "1a", 0, 0, 0], ["O", "6i", 0.1713, 0.8287, 0.7138]]}}, "values": {"formation_energy_eV_per_atom": -1.851, "energy_above_hull_meV_per_atom": 0, "cohesive_energy_eV_per_atom": 4.32, "band_gap_eV": 3.84, "gap_is_direct": false, "least_direct_gap_eV": 3.94, "density_g_per_cm3": 4.46, "volume_Å3_per_atom": 19.06, "magnetic_order": "none", "formation_energy_with_spin_orbit_eV_per_atom": -1.846, "band_gap_with_spin_orbit_eV": 3.83, "least_direct_gap_with_spin_orbit_eV": 3.93, "dimensions_of_bonding": 3, "is_polar": false, "nearest_neighbours_Å": {"Ga–O": 1.78, "Sb–O": 1.95, "Rb–O": 3.06}, "neighbours": {"Rb": "9 O (6 at 3.06 and 3 at 3.07 Å)", "Ga": "4 O (1 at 1.78 and 3 at 1.85 Å) [GaO₄ tetrahedron]", "Sb": "3 O at 1.95 Å [SbO₃ trigonal pyramid]", "O1": "2 Ga at 1.78 Å (180° apart)", "O2": "1 Ga at 1.85 Å, 1 Sb at 1.95 Å (Ga–O–Sb 124°) and 3 Rb (2 at 3.06 and 1 at 3.07 Å)"}, "shortest_distances_of_other_pairs_Å": {"Ga–Sb": 3.36, "Ga–Ga": 3.57, "Rb–Rb": 3.69, "Rb–Sb": 3.71, "Rb–Ga": 3.75}, "lowest_mixture_of_other_formulas": [{"formula": "RbSbO2", "space_group": "C2/c", "share_of_atoms": 0.531, "formation_energy_eV_per_atom": -1.634, "structure_is_from": "the Materials Project"}, {"formula": "RbGa11O17", "space_group": "P6_3/mmc", "share_of_atoms": 0.406, "formation_energy_eV_per_atom": -2.09, "structure_is_by_analogy": true}, {"formula": "RbSb3O5", "space_group": "P2_1/c", "share_of_atoms": 0.063, "formation_energy_eV_per_atom": -1.532, "structure_is_by_analogy": true}], "energy_above_that_mixture_meV_per_atom": -38}, "notes_on_the_results": {"notes": ["Through its 4 O, Ga shares corners with 1 Ga (Ga–O–Ga 180°) and 3 Sb. Through its 3 O, Sb shares corners with 3 Ga. That count leaves out Rb.", "The relaxed crystal is itself among the listed phases, one from OQMD.", "No moments survive from a start with parallel spins.", "The band gap is indirect, from a point near k = (0.06, 0.06, 0) to K. The least direct gap lies at K. Here k is in the reciprocal axes of the conventional cell."]}, "run_times": {"relaxation_and_ground_state": ["The learned potential PET-MAD, first guess at the structure, which DFT may not use (13 atoms): 9 s on 4 vCPUs (Intel Xeon).", "r²SCAN single point, 3 runs (13 atoms): from 8 s (36 k-points) to 26 s (240 k-points) on 4 vCPUs (Intel Xeon), summing to 47 s.", "r²SCAN relaxation (13 atoms, 48 k-points, 5 steps): 13 s on 4 vCPUs (Intel Xeon 6975P-C).", "r²SCAN single point with band energies, 2 runs (13 atoms, 48 k-points): 6 s (bands at 17 k-points) and 51 s (bands at 48 k-points) on 4 vCPUs (AMD EPYC).", "r²SCAN+SOC single point with band energies (13 atoms, 36 k-points, bands at 12 k-points): 9 s on 16 vCPUs (Intel Xeon).", "Together these used 11 vCPU-minutes."]}}